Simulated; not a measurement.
{"formula": "ScAg2", "space_group": "I4/mmm", "property": "relaxed structure and ground state", "method": {"name": "optB86b-vdW", "program": "VASP 6.6.1", "in_general": "The crystal is relaxed with density functional theory in VASP, a plane-wave PAW code, using optB86b-vdW, a nonlocal van der Waals functional, with spin. DFT starts from a learned potential's guess (PET-MAD or PET-OMat) where that lies near the starting structure, and from the starting structure too where the guess goes far. A few collinear magnetic orders are tried wherever a moment survives, and the relaxation keeps the starting symmetry unless such an order lowers it. All this is at 0 K, for perfectly ordered crystals, without zero-point energy, spin–orbit coupling or a Hubbard U. VASP gives the energies, forces and stresses, and our own optimiser moves the atoms and the cell, with the stress corrected for the finite cutoff."}, "values": {"volume_Å3_per_atom": 18.38, "density_g_per_cm3": 7.85, "formation_energy_eV_per_atom": -0.337, "band_gap_eV": 0.0, "magnetic_order": "none"}, "structure": {"cell": {"a": 3.527, "c": 8.868}, "sites": [["Sc", "2a", 0, 0, 0], ["Ag", "4e", 0, 0, 0.3337]], "relaxed_in": "optB86b-vdW", "starting_structure": "a calculated one from the Materials Project", "before_relaxation": {"space_group": "I4/mmm", "cell": {"a": 3.538, "c": 8.926}, "sites": [["Sc", "2a", 0, 0, 0], ["Ag", "4e", 0, 0, 0.3334]]}}, "notes_on_the_results": {"notes": ["Relaxed ScAg₂: space group I4/mmm, 3 atoms in the primitive cell, 18.38 Å³ per atom, 7.85 g/cm³", "Neighbours: Sc has 10 Ag (8 at 2.90 and 2 at 2.96 Å) and 4 Sc at 3.53 Å. Ag has 5 Sc (4 at 2.90 and 1 at 2.96 Å) and 5 Ag (4 at 2.90 and 1 at 2.95 Å).", "Formation energy: −0.337 eV per atom, from hcp Sc (space group P6_3/mmc) and fcc Ag (space group Fm-3m).", "Magnetism: no moments. No lower state came from starting with parallel spins.", "Band gap (optB86b-vdW): none, so it is a metal. The density of states at the Fermi level, averaged over about 0.1 eV, is 0.40 per eV per atom."]}, "run_times": {"this_calculation": ["VASP, optB86b-vdW single point, 3 runs (3 atoms, light settings): from 22 s (512 k-points) to 42 s (512 k-points, spin-polarised) on 16 vCPUs, summing to 92 s.", "The learned potential PET-OMat, finite-difference Hessian to precondition DFT's relaxation, 2 runs (3 atoms): 9 to 10 s each on 4 vCPUs (Intel Xeon).", "VASP, optB86b-vdW relaxation, 2 runs (3 atoms, 3 steps): 87 s (400 k-points) and 2.8 min (1,944 k-points) on 16 vCPUs.", "VASP, optB86b-vdW single point with band energies (3 atoms, 864 k-points, bands at 184 k-points): 61 s on 16 vCPUs (Intel Xeon).", "Together these used 1.8 vCPU-hours."]}}